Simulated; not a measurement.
{"formula": "FeIr5", "space_group": "Cmmm", "property": "magnetic ground state among collinear orders", "method": {"name": "r²SCAN", "program": "dft", "known_error": "On metals of V to Ni other than oxides and halides in our tests, it told rightly whether a magnet has a net moment or is an antiferromagnet in 82 of 96, made strong magnets' net moments 14% too large on average, and gave moments to 13 of 22 that have no magnetic order. Its competing phases and elements may have used one too. Put on one zero, their energies agreed within 0.13 meV per atom in nine of ten, but about one magnetic run in fifty ended in another state."}, "notes": ["The moments are spins alone, and a site's is that within a sphere whose radius is about 0.4 of its atom's shortest bond.", "A label such as Ir2 counts that element's sites, in the structure's order.", "The values with spin–orbit coupling rest on a further run, with no atom moved and the spins started along c. All the others leave it out.", "r²SCAN puts the magnetic metals Cr, Fe and Co too low in energy beside many of their compounds, so one that has been made can seem unstable, most of all where that element is among its competing phases.", "r²SCAN can give a metal moments that are too large, or that the real one lacks, and can choose the wrong order."], "caution": "Some of these results are doubtful; see the notes after them.", "values": {"magnetic_order": "antiferromagnetic", "kind_of_order_is_decided_in_this_method": true, "net_moment_μB_per_formula_unit": 0.0, "site_moments_μB": {"Fe": [3.19, -3.19], "Ir2": [0.1, -0.1]}, "with_spin_orbit": {"sizes_of_spin_moments_μB": {"Fe": 3.18}}, "without_it_on_the_same_k_points": {"sizes_of_spin_moments_μB": {"Fe": 3.19}}, "list_of_orders": [{"order": "the ground state's order (spins opposed in half of the Fe–Fe pairs at 3.83 Å and none at 6.03 Å)", "energy_meV_per_magnetic_atom": -91}, {"order": "spins opposed in half of the Fe–Fe pairs at 3.83 Å and half at 6.03 Å", "energy_meV_per_magnetic_atom": -66}, {"order": "spins opposed in half of the Fe–Fe pairs at 3.83 Å and all at 6.03 Å", "energy_meV_per_magnetic_atom": -29}, {"order": "parallel spins", "energy_meV_per_magnetic_atom": 0}, {"order": "spins opposed in all of the Fe–Fe pairs at 3.83 Å and half at 6.03 Å", "energy_meV_per_magnetic_atom": 64}]}, "structure": {"cell": {"a": 3.819, "b": 11.482, "c": 3.809}, "sites": [["Fe", "2a", 0, 0, 0], ["Ir", "2c", 0.5, 0, 0.5], ["Ir", "4i", 0, 0.3333, 0], ["Ir", "4j", 0, 0.1655, 0.5]], "relaxed_in": "r²SCAN", "starting_structure": "a calculated one from the Alexandria database"}, "ground_state": {"method": "r²SCAN", "program": "dft", "energy_above_hull_meV_per_atom": 22}, "notes_on_the_results": {"notes": ["By their coarse meshes of k-points, the list's energies can be several meV off.", "Spins are opposed in half of the Fe–Fe pairs at 3.81 Å and in all at 5.39 Å. The spins form alternating (001) layers, 3.8 Å apart.", "This is the lowest state found from seven collinear starts. The list's distances and energies, per Fe, are from rougher runs with fewer k-points, on the structure relaxed from parallel spins. With the two compared states relaxed and with the full k-points, this state lies 102 meV per Fe below parallel spins. The list leaves out further states, from +1.5 up."]}}